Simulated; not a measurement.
{"formula": "Zr3Ni2Pd2Sb4", "space_group": "Pm", "property": "plasma frequency and Fermi velocity", "method": {"name": "r²SCAN", "program": "The DFT code and BoltzTraP2 26.3.1", "known_error": "In our tests on 28 metals, its plasma frequencies missed the measured ones by 13% in the median and were mostly too high, most of all in the magnets Fe and FeSn, at 1.7 and 2.6 times the measured."}, "notes": ["BoltzTraP2 interpolated the bands from 683 irreducible k-points. The sums over the Fermi surface are at 300 K, without spin–orbit coupling. The plasma frequency is Drude's, unscreened. All electrons are taken to have one mean free path λ, which isn't calculated. Correlations that make electrons heavier are left out."], "caution": "Some of these results are doubtful; see the notes after them.", "structure": {"cell": {"a": 6.915, "b": 4.145, "c": 7.688, "beta": 90.27}, "sites": [["Zr", "1a", 0, 0, 0], ["Zr", "1a", 0.477, 0, 0.9081], ["Zr", "1b", 0.5398, 0.5, 0.4968], ["Ni", "1a", 0.4023, 0, 0.2594], ["Ni", "1b", 0.623, 0.5, 0.1438], ["Pd", "1a", 0.8624, 0, 0.6337], ["Pd", "1b", 0.1738, 0.5, 0.7726], ["Sb", "1a", 0.2512, 0, 0.5667], ["Sb", "1a", 0.7736, 0, 0.3017], ["Sb", "1b", 0.2551, 0.5, 0.128], ["Sb", "1b", 0.7614, 0.5, 0.8313]], "relaxed_in": "r²SCAN", "starting_structure": "a calculated one from the Open Quantum Materials Database"}, "values": {"plasma_frequency_eV": 1.28, "rms_fermi_velocity_1e5_m_per_s": 2.07, "resistivity_times_mean_free_path_1e-16_ohm_m2": 68.3, "lowest_plasma_frequency_eV": 0.81, "highest_plasma_frequency_eV": 1.59, "resistivity_times_mean_free_path_along_best_axis_1e-16_ohm_m2": 52.4, "resistivity_times_mean_free_path_along_worst_axis_1e-16_ohm_m2": 123}, "ground_state": {"method": "r²SCAN", "program": "dft", "energy_above_hull_meV_per_atom": 108, "magnetic_order": "none"}, "notes_on_the_results": {"notes": ["The plasma frequency is 1.59 eV along b, 1.31 at 11° from c and 0.81 at 11° from the normal to the bc plane, with a root mean square of 1.28. On their own k-mesh, these sums have 0.30 states per eV and atom at the Fermi level.", "The resistivity times λ is 52.4 × 10⁻¹⁶ Ω m² along b, 59.9 at 13° from c and 123 at 13° from the normal to the bc plane, with a harmonic mean of 68.3.", "In this method it has few carriers, whose number rests on a slight overlap of the bands, so these figures are only rough."]}, "run_times": {"this_property": ["r²SCAN single point with band energies, 5 runs (11 atoms, 210 k-points): from 20 s (bands at 95 k-points) to 50 s (bands at 683 k-points) on 16 vCPUs (AMD EPYC), summing to 3.3 min.", "BoltzTraP2, band interpolation and Boltzmann transport, 3 runs (11 atoms, 4 bands): from 2 s (258 irreducible k-points) to 3 s (683 irreducible k-points) on 4 vCPUs (AMD EPYC), summing to 8 s.", "Together these used 53 vCPU-minutes."]}}